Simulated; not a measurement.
{"formula": "RbBa2OsO5", "space_group": "Immm", "property": "refractive index and optical absorption", "method": {"name": "r²SCAN by independent particles, moved to HSE06's gap, without excitons, local fields, phonons or spin–orbit coupling", "program": "dft", "known_error": "We have no test on magnets, and in our tests on 54 other crystals with direct gaps over 1.2 eV, it missed the refractive index measured below the gap by 3% on average."}, "notes": ["In a magnet one shift for all transitions is crude, and those within an ion's own shell, which colour many such crystals, are missing. If p, d or f levels of Os form a band edge, spin–orbit coupling mixes them, which can brighten a weak or forbidden transition, though not one that parity forbids, and can shrink the spread between polarisations.", "Spin–orbit coupling, which is left out, may change the gap and this spectrum.", "The onsets share the error of HSE06's gap. In our one test on a magnet of a 4d or 5d metal HSE06's gap was about 2 eV wider than the measured one, and in 44 magnetic insulators of 3d metals it missed by 0.7 eV on average.", "The remaining notes are on the crystal's structure and ground state.", "With spin–orbit coupling a gap in r²SCAN is usually too narrow, so it needn't be nearer the real one than the gap without.", "The magnetic orders were compared without spin–orbit coupling, which is strong on Os, and can change which is lowest.", "r²SCAN can choose the wrong magnetic order, or give one to a crystal that really has none."], "caution": "The crystal's structure or ground state is in some doubt; see the notes after the results.", "values": {"refractive_index_at_long_wavelengths": 2.19, "electronic_permittivity": 4.78, "refractive_index_at_589_nm": 2.39, "refractive_index_at_589_nm_by_polarisation": {"along a": 2.78, "along b": 2.13, "along c": 2.21}, "birefringence_at_long_wavelengths": 0.328, "birefringence_at_589_nm": 0.651, "abbe_number": null, "onset_of_direct_absorption_at_1_per_μm_eV": 2.61, "onset_above_band_gap_eV": 0.02, "onset_of_direct_absorption_at_10_per_μm_eV": 2.71, "direct_absorption_at_589_nm_per_μm": 0, "efficiency_of_an_ideal_solar_cell_0.5_μm_thick_by_direct_absorption_percent": 9.2}, "structure": {"cell": {"a": 3.946, "b": 6.488, "c": 12.027}, "sites": [["Rb", "2a", 0, 0, 0], ["Ba", "4j", 0.5, 0, 0.2753], ["Os", "2c", 0.5, 0.5, 0], ["O", "2d", 0.5, 0, 0.5], ["O", "8l", 0, 0.2095, 0.3791]], "relaxed_in": "r²SCAN", "starting_structure": "a calculated one from the Alexandria database"}, "ground_state": {"method": "r²SCAN", "program": "dft", "energy_above_hull_meV_per_atom": 14, "magnetic_order": "antiferromagnetic"}, "notes_on_the_results": {"notes": ["Every transition is moved up by 1.25 eV, which makes the least direct gap 2.59 eV, as in HSE06. That is also its band gap.", "The transition across r²SCAN's least direct gap is weak: its Kane energy 2|p|²/m is 0.04 eV, as a mean over polarisations (0.11 along a, 0.00 along b and 0.00 along c). The first transition at that point whose mean Kane energy is 1 eV or more lies 2.24 eV higher.", "Some polarisation reaches 1 per μm at 2.59 eV, and at 2.88 eV all of them do, a spread of 0.29 eV. By axis, it is first reached at 2.59 eV along a, 2.74 eV along b and 2.88 eV along c.", "Up to 10 eV, the mean ε₂, smoothed by 0.1 eV, has peaks of 6.8 at 2.9 eV, 6.5 at 4.9 eV and 5.7 at 8.3 eV.", "The mean index rises by 0.4087 from 656 to 486 nm, for an Abbe number of 3.4, which doesn't count, since the crystal absorbs at or near those wavelengths.", "Sunlight (AM1.5G) offers 5.2 mA/cm² above the band gap of 2.59 eV, of which a film 500 nm thick on a mirror, with no reflection at its front, absorbs 4.4. With only the radiative loss of a perfect absorber with that gap, a film's efficiency would be 9.2%.", "The remaining notes are on the crystal's structure and ground state.", "Without a U, the gap in r²SCAN of a compound with moments on an open d shell can be several times too narrow."]}, "run_times": {"this_property": ["HSE06 single point with band energies (18 atoms, 3×3×3 k-mesh, bands at 5 k-points, spin-polarised): 51 s on 16 vCPUs (Intel Xeon).", "r²SCAN single point with independent-particle optics (18 atoms, 135 k-points, 167 bands, k·p interpolation between the k-points, spin-polarised): 2.7 min on 16 vCPUs (Intel Xeon).", "r²SCAN single point with independent-particle optics (18 atoms, 135 k-points, 1 k-point for the optics, 55 empty bands, spin-polarised): 32 s on 16 vCPUs (Intel Xeon).", "Together these used 66 vCPU-minutes."]}}